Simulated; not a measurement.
{"formula": "C11H10O5", "space_group": "P2_1", "property": "Bader charges", "method": {"name": "r²SCAN+rVV10, with Bader's analysis of the density", "program": "our DFT code", "known_error": "In our tests on over 100 crystals, our DFT code's and VASP's mean charges of an element differed by 0.01 e in the median, and by about 0.3 e at most, in perchlorates, where our DFT code's match a calculation with all the electrons."}, "notes": ["Sites are numbered by element in the order of the structure's list, and are given only where an element's atoms differ by 0.05 e or more.", "A Bader charge is not an oxidation state: in a salt it's usually smaller, and in an alloy it also counts how the atoms share the space.", "Our own script averages the atoms' charges, and gives any maximum of the density on a bond between two like atoms of a non-metal or metalloid to those atoms.", "The remaining notes are on the crystal's structure and ground state.", "In a crystal of molecules, the gap in r²SCAN+rVV10 was typically 35 to 45% narrower than by G₀W₀ in our tests."], "structure": {"cell": {"a": 7.041, "b": 9.025, "c": 7.296, "beta": 99.95}, "sites": [["C", "2a", 0.0217, 0, 0.168], ["C", "2a", 0.0626, 0.145, 0.2151], ["C", "2a", 0.1002, 0.8877, 0.2897], ["C", "2a", 0.1763, 0.1865, 0.3853], ["C", "2a", 0.2152, 0.3471, 0.4068], ["C", "2a", 0.2083, 0.9264, 0.4655], ["C", "2a", 0.2443, 0.0761, 0.5157], ["C", "2a", 0.2961, 0.8079, 0.5879], ["C", "2a", 0.332, 0.9803, 0.8394], ["C", "2a", 0.3571, 0.104, 0.7069], ["C", "2a", 0.4636, 0.9918, 0.0244], ["H", "2a", 0.0087, 0.2316, 0.1171], ["H", "2a", 0.0627, 0.4703, 0.9655], ["H", "2a", 0.1414, 0.6797, 0.3225], ["H", "2a", 0.1807, 0.9734, 0.8555], ["H", "2a", 0.3338, 0.4971, 0.5676], ["H", "2a", 0.3092, 0.2059, 0.764], ["H", "2a", 0.3861, 0.4922, -0.0051], ["H", "2a", 0.4409, 0.899, 0.1138], ["H", "2a", 0.4356, 0.0945, 0.0939], ["H", "2a", 0.5101, 0.1187, 0.6994], ["O", "2a", 0.0679, 0.7486, 0.2317], ["O", "2a", 0.1493, 0.4376, 0.2877], ["O", "2a", 0.3033, 0.6792, 0.5315], ["O", "2a", 0.3295, 0.3874, 0.5639], ["O", "2a", 0.376, 0.8366, 0.7612]], "relaxed_in": "r²SCAN+rVV10", "starting_structure": "a measured one from the Crystallography Open Database"}, "values": {"mean_charges_e": {"C": 0.38, "H": 0.19, "O": -1.22}, "charges_of_unlike_sites_e": {"C1": 0.0, "C2": -0.03, "C3": 0.61, "C4": 0.0, "C5": 1.63, "C6": 0.0, "C7": 0.01, "C8": 1.61, "C9": 0.41, "C10": 0.01, "C11": -0.01, "H1": 0.11, "H2": 0.11, "H3": 0.65, "H4": 0.07, "H5": 0.66, "H6": 0.09, "H7": 0.03, "H8": 0.03, "H9": 0.05, "H10": 0.07, "O1": -1.21, "O2": -1.25, "O3": -1.26, "O4": -1.22, "O5": -1.15}, "mean_basin_volumes_Å3": {"C": 8.5, "H": 5.3, "O": 15.7}}, "ground_state": {"method": "r²SCAN+rVV10", "program": "our DFT code", "energy_above_hull_meV_per_atom": 176, "magnetic_order": "none"}, "notes_on_the_results": {"notes": ["The remaining notes are on the crystal's structure and ground state.", "Its volume ends 5% smaller than in the measured structure from which it began. The calculation leaves out thermal and zero-point expansion."]}, "run_times": {"this_property": ["Our DFT code, r²SCAN+rVV10 single point with Bader charges (52 atoms, 90 k-points): 31 s on 16 vCPUs (AMD EPYC)."]}}